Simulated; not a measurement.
{"formula": "BaFeP2O7", "space_group": "P2_1/c", "property": "altermagnetism and spin splitting", "method": {"name": "r²SCAN+U (U = 2.5 eV on Fe)", "program": "dft", "known_error": "Its classing of a given order agreed with a second analysis for all 137 antiferromagnets in our tests, so it is as sure as the calculated order and structure."}, "notes": ["The remaining notes are on the crystal's structure and ground state.", "In our tests on oxides, the gap in r²SCAN with a U missed measured ones by 0.5 eV on average, and was about as often too wide as too narrow.", "r²SCAN+U can choose the wrong magnetic order, or give one to a crystal that really has none."], "structure": {"cell": {"a": 5.584, "b": 8.425, "c": 13.915, "beta": 112.37}, "sites": [["Ba", "4e", 0.0625, 0.1409, 0.2827], ["Fe", "4e", 0.4227, 0.1576, 0.6081], ["P", "4e", 0.2029, 0.6898, 0.0154], ["P", "4e", 0.4161, 0.5488, 0.6594], ["O", "4e", 0.0643, 0.1667, 0.4817], ["O", "4e", 0.2116, 0.6722, 0.9077], ["O", "4e", 0.2835, 0.6279, 0.546], ["O", "4e", 0.2962, 0.0776, 0.8038], ["O", "4e", 0.2971, 0.6261, 0.7305], ["O", "4e", 0.3416, 0.1257, 0.1456], ["O", "4e", 0.406, 0.5869, 0.0973]], "relaxed_in": "r²SCAN+U (U = 2.5 eV on Fe)", "starting_structure": "a guess, made by putting other elements into another crystal's structure, and relaxing or resizing it with learned potentials"}, "values": {"is_altermagnet": false, "largest_spin_moment_within_a_sphere_μB": 3.41, "best_other_order_less_best_altermagnet_meV_per_magnetic_atom": -0.8}, "ground_state": {"method": "r²SCAN+U", "program": "dft", "energy_above_hull_meV_per_atom": 0, "magnetic_order": "antiferromagnetic"}, "notes_on_the_results": {"notes": ["In the calculated order, spins are opposed in all of the Fe–Fe pairs at 4.34 Å and in all at 5.25 Å. The real crystal's pattern can be another.", "It isn't an altermagnet, since an inversion takes one spin's atoms to the other's, which makes the two spins' bands the same at every k-point. Of the orders that were searched, the best altermagnet lies 0.8 meV per Fe higher. That compares the best order of each sort on the structure and k-points of the search's rougher runs, and so leaves out what each gains by relaxing."]}}